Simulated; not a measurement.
{"series": "Nb adatoms at steps of Al", "what_changes": "the step", "about": "These values are gathered from the members' own records, and the series may have further members that aren't given here. A pair of members is compared in the methods that have both. The methods disagree on it if two put it in opposite orders, each by more than any stated margin, and it's otherwise too close to tell if one is within that margin. Signs are counted likewise. A percentage is null where the mean size is within the margin. Agreement between methods doesn't show that they're right.", "quantities": [{"quantity": "energy at the step's foot, from the terrace, in eV", "methods_and_checks": ["Plane-wave PAW in the DFT code. Sites and paths were searched on a learned potential that was corrected to each member's first method, and were converged in every semilocal one, while any hybrid's values are single points. The steps lie only four to six rows apart, and wider terraces weren't tried. That, the slab's thinness and its k-mesh can each move a small value by a large part of itself. It is negative where the step's foot binds the adatom more strongly than the terrace does. It wasn't checked against measurements."], "members": [{"member": "a B step (with a triangular microfacet) of Al(111)", "note": "Its own record lists a doubt, and the adatom is only metastable on the surface.", "r²SCAN+rVV10": -1.504, "PBEsol": -1.545, "RPBE": -1.421}, {"member": "an A step (with a square microfacet) of Al(111)", "note": "Its own record lists a doubt, and the adatom is only metastable on the surface.", "r²SCAN+rVV10": -1.494, "RPBE": -1.368}], "agreement": {"margin": 0.02, "all methods": {"on_each_member's_sign": {"agree": 2, "disagree": 0}, "on_each_pair's_order": {"agree": 0, "disagree": 0, "too_close_to_tell": 1}}, "RPBE against r²SCAN+rVV10": {"on_each_member's_sign": {"agree": 2, "disagree": 0}, "on_each_pair's_order": {"agree": 0, "disagree": 0, "too_close_to_tell": 1}, "mean_difference": 0.104, "mean_absolute_difference_as_percent_of_the_mean_size": 7.0, "mean_absolute_difference_in_changes_between_members_as_percent_of_their_mean_size": null}}}, {"quantity": "adsorption energy at the step's foot, in eV", "methods_and_checks": ["Plane-wave PAW in the DFT code. Sites and paths were searched on a learned potential that was corrected to each member's first method, and were converged in every semilocal one, while any hybrid's values are single points. The steps lie only four to six rows apart, and wider terraces weren't tried. That, the slab's thinness and its k-mesh can each move a small value by a large part of itself. An adsorption energy is from the clean slab and the free atom, and is negative where the atom binds. Against 26 measured adsorption energies of metal atoms, nearly all on metals, r²SCAN+rVV10's median error is 26% (0.53 eV; always guessing the measured median gives 15%), and it binds too strongly in 21. That misses our mark of 10%."], "members": [{"member": "a B step (with a triangular microfacet) of Al(111)", "note": "Its own record lists a doubt, and the adatom is only metastable on the surface.", "r²SCAN+rVV10": -5.098, "PBEsol": -6.065, "RPBE": -4.954}, {"member": "a close-packed step of Al(100)", "note": "Its own record lists a doubt, and the adatom is only metastable on the surface.", "r²SCAN+rVV10": -4.932, "PBEsol": -5.744, "RPBE": -4.689}, {"member": "an A step (with a square microfacet) of Al(111)", "note": "Its own record lists a doubt, and the adatom is only metastable on the surface.", "r²SCAN+rVV10": -5.155, "PBEsol": -6.02, "RPBE": -4.946}], "agreement": {"margin": 0.02, "all methods": {"on_each_member's_sign": {"agree": 3, "disagree": 0}, "on_each_pair's_order": {"agree": 2, "disagree": 1}}, "PBEsol against r²SCAN+rVV10": {"on_each_member's_sign": {"agree": 3, "disagree": 0}, "on_each_pair's_order": {"agree": 2, "disagree": 1}, "mean_difference": -0.881, "mean_absolute_difference_as_percent_of_the_mean_size": 17.4, "mean_absolute_difference_in_changes_between_members_as_percent_of_their_mean_size": 69.5}, "RPBE against r²SCAN+rVV10": {"on_each_member's_sign": {"agree": 3, "disagree": 0}, "on_each_pair's_order": {"agree": 2, "disagree": 0, "too_close_to_tell": 1}, "mean_difference": 0.199, "mean_absolute_difference_as_percent_of_the_mean_size": 3.9, "mean_absolute_difference_in_changes_between_members_as_percent_of_their_mean_size": 44.4}}}]}